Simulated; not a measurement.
{"formula": "Bi2CuF12", "space_group": "P-1", "property": "one free layer's structure and bands, and the energy to peel it off the crystal", "method": {"name": "r²SCAN+rVV10, with HSE06 for the gap that is marked so", "program": "dft", "known_error": "Layers with moments or a Hubbard U are all but untested against measurement, and in our tests of r²SCAN+rVV10 on others its exfoliation energies lay within the wide scatter of measurements for three crystals and 35% under the one measurement for a fourth, the gaps of 11 monolayers were on average a fifth narrower than tunnelling spectra give on a substrate (which itself narrows them), and the ionisation energies of three dichalcogenides were within 0.15 eV of the usual values on a substrate, so that with the narrow gaps their affinities came out 0.4 to 0.6 eV too large, while wide-gap BN's ionisation energy was 1.5 eV too small. Those tests were all without HSE06."}, "notes": ["Here k is in the reciprocal vectors of the layer's cell.", "The layer's other figures leave out spin–orbit coupling.", "The free layer keeps the order of spins that it has within the crystal, and no other was tried.", "The shortest contact between the crystal's layers is F–F.", "The layer was relaxed with about 14 Å of vacuum between its images, keeping its symmetry, and wasn't tested for distortions or unstable vibrations. Its cell is converged to about 0.3% by its stress, with any steps made between relaxations in fixed cells.", "The space group and the ground state are the bulk crystal's, as are the sizes of the errors in the later notes, though their warnings about the method hold for the layer too.", "The remaining notes are on the crystal's structure and ground state.", "Without a U, the gap in r²SCAN+rVV10 of a compound with moments on an open d shell can be several times too narrow.", "r²SCAN+rVV10 can choose the wrong magnetic order, or give one to a crystal that really has none."], "caution": "Some of these results are doubtful; see the notes after them.", "structure": {"free_layer": {"layer_group_in_its_standard_setting": "p-1", "cell": {"a": 4.937, "b": 5.343, "gamma": 115.61}, "columns": ["element", "x", "y", "height_Å", "moment_within_its_sphere_μB"], "atoms": [["Bi", 0.2232, 0.8853, -2.29, 0.0], ["Bi", 0.7768, 0.1147, 2.29, 0.0], ["Cu", 0.5, 0.5, 0.0, 0.8], ["F", 0.1053, 0.0241, -3.895, 0.0], ["F", 0.2416, 0.5634, -3.166, 0.0], ["F", 0.6585, 0.1243, -2.399, 0.0], ["F", 0.7923, 0.672, -1.685, 0.01], ["F", 0.2121, 0.1928, -1.028, 0.04], ["F", 0.3026, 0.7239, -0.477, 0.05], ["F", 0.6974, 0.2761, 0.477, 0.05], ["F", 0.7879, 0.8072, 1.028, 0.04], ["F", 0.2077, 0.328, 1.685, 0.01], ["F", 0.3415, 0.8757, 2.399, 0.0], ["F", 0.7584, 0.4366, 3.166, 0.0], ["F", 0.8947, 0.9759, 3.895, 0.0]], "relaxed_in": "r²SCAN+rVV10"}, "bulk_crystal": {"cell": {"a": 4.984, "b": 5.402, "c": 8.594, "alpha": 75.24, "beta": 88.64, "gamma": 63.22}, "sites": [["Bi", "2i", 0.2174, 0.5189, 0.7236], ["Cu", "1a", 0, 0, 0], ["F", "2i", 0.1875, 0.2459, 0.9407], ["F", "2i", 0.183, 0.2491, 0.6174], ["F", "2i", 0.2208, 0.2427, 0.2804], ["F", "2i", 0.2576, 0.7512, 0.8755], ["F", "2i", 0.3017, 0.7588, 0.535], ["F", "2i", 0.3368, 0.7305, 0.2023]], "relaxed_in": "r²SCAN+rVV10", "starting_structure": "a guess, made by putting other elements into another crystal's structure, and relaxing or resizing it with learned potentials"}}, "values": {"exfoliation_energy_meV_per_Å2": 21.3, "exfoliation_energy_meV_per_atom": 34, "layer_band_gap_eV": 0.82, "layer_gap_is_direct": null, "layer_least_direct_gap_within_one_spin_eV": 0.89, "layer_least_direct_gap_at": "a point near k = (0.31, −0.45)", "layer_band_gap_hse06_eV": 3.17, "layer_band_gap_with_spin_orbit_eV": 0.82, "layer_ionisation_energy_eV": 8.99, "layer_electron_affinity_eV": 8.17, "layer_magnetic_order": "ferromagnetic", "layer_net_moment_μB_per_formula_unit": 1.0, "layer_thickness_between_outermost_nuclei_Å": 7.79, "layer_strain_when_freed_percent": {"least": -1.7, "greatest": 0.6}, "layer_spacing_in_the_crystal_Å": 8.26, "shortest_contact_between_layers_Å": 2.77}, "ground_state": {"method": "r²SCAN+rVV10", "program": "dft", "energy_above_hull_meV_per_atom": 13, "magnetic_order": "ferromagnetic", "kind_of_order_is_decided_in_this_method": false}, "notes_on_the_results": {"notes": ["The layer's gap comes out indirect, with its valence top at Γ and its conduction bottom at a point near k = (0.31, −0.5), but by under 0.1 eV, too little for the method to settle.", "In HSE06, by the DFT code, at the same positions and without spin–orbit coupling, the layer's gap is 3.17 eV. The crystal's gap in HSE06 is 2.83 eV.", "In the DFT code's r²SCAN+rVV10, the layer's gap is 0.82 eV with spin–orbit coupling and 0.82 eV without. The gaps alone don't show whether it has inverted the bands. The run with the coupling was started with the spins along the layer's normal.", "The remaining notes are on the crystal's structure and ground state.", "The magnetic order is undecided, since the lowest states are too close to rank with confidence."]}, "run_times": {"this_property": ["r²SCAN+rVV10 single point, 9 runs (15 atoms, spin-polarised): from 18 s (42 k-points, cell with vacuum) to 29 s (210 k-points) on 16 vCPUs (AMD EPYC), summing to 3.5 min.", "r²SCAN+rVV10 relaxation in a fixed cell, 8 runs (15 atoms, 42 k-points, spin-polarised, cell with vacuum): from 19 s (4 steps) to 34 s (5 steps) on 16 vCPUs (AMD EPYC), summing to 3.4 min.", "r²SCAN+rVV10 single point with band energies, 7 runs (15 atoms, spin-polarised, cell with vacuum): from 18 s (30 k-points, bands at 22 k-points) to 76 s (42 k-points, bands at 140 k-points) on 16 vCPUs (AMD EPYC), summing to 4.0 min.", "HSE06 single point with band energies (15 atoms, 20 k-points, bands at 2 k-points, spin-polarised, cell with vacuum): 51 s on 32 vCPUs (AMD EPYC).", "HSE06 single point with band energies (15 atoms, 40 k-points, bands at 2 k-points, spin-polarised): 64 s on 16 vCPUs (AMD EPYC).", "r²SCAN+rVV10+SOC single point with band energies, 2 runs (15 atoms, 30 k-points, cell with vacuum): 3.5 min (bands at 22 k-points) and 4.6 min (with a search for the band edges over many further k-points) on 16 vCPUs (AMD EPYC).", "Together these used 5.8 vCPU-hours."]}}